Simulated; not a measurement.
{"formula": "Sr2Ni4InSn3", "space_group": "P-4m2", "property": "orbital make-up of the electronic states", "method": {"name": "r²SCAN, with Löwdin's projections of the states", "program": "our DFT code", "known_error": "In our tests on 61 crystals, our DFT code and VASP agreed within 0.05 eV on a centre and 1 point on a share nine times in ten, but another choice of orbitals often changes a share by 10 to 60% of itself, and typically moves a centre by 0.1 eV, or by 0.3 for an early metal's d and 0.7 for a metal's p."}, "notes": ["Our DFT code projects the states on free atoms' orbitals, made orthogonal by Löwdin's method, and our own script averages over energy, so counts and shares are approximate.", "A shell's centre is the mean energy of the middle 80% of its filled states, over all its element's atoms, and its marks are the means around their 10% and 90% points. Its count includes its share of the bonds, so a formally empty shell has one too.", "Energies are from the Fermi level, and states are counted down to −12 eV, or −17 for In 5s, In 5p, Sn 5s and Sn 5p. A shell may have gaps between its marks, so its centre is a mean and needn't be a level. Weight in a distant band can pull a mark far out, and the centre too.", "Densities of states are of both spins, and are converged to about 5%, except beside narrow peaks and in dips. Those at the Fermi level are averaged over about 0.1 eV, so beside a steep edge they take in its tail.", "The rest of the states lies in shells that aren't named, such as most elements' outer s, or in no orbital, as between the atoms. Most metals' empty p shells aren't projected on, so their neighbours' counts and shares take in part of that weight.", "The empty d shell of Sr is projected on for the shares, and not for the counts.", "The d shell of Sr is wide enough to take in part of the neighbours' states, so its weight at the Fermi level can be too high.", "These states are calculated without spin–orbit coupling, which would split In 5p and Sn 5p."], "structure": {"cell": {"a": 4.499, "c": 10.256}, "sites": [["Sr", "2g", 0, 0.5, 0.2411], ["Ni", "1a", 0, 0, 0], ["Ni", "1b", 0.5, 0.5, 0], ["Ni", "2g", 0, 0.5, 0.6303], ["In", "1c", 0.5, 0.5, 0.5], ["Sn", "1d", 0, 0, 0.5], ["Sn", "2g", 0, 0.5, 0.8812]], "relaxed_in": "r²SCAN", "starting_structure": "a calculated one from the Alexandria database"}, "values": {"filled_shells": {"Ni 3d": {"electrons_per_atom": 9.0, "centre_eV": -1.6, "lower_mark_eV": -2.6, "upper_mark_eV": -0.8}, "In 5s": {"electrons_per_atom": 1.3, "centre_eV": -5.66, "lower_mark_eV": -8.6, "upper_mark_eV": -2.1}, "In 5p": {"electrons_per_atom": 2.4, "centre_eV": -2.84, "lower_mark_eV": -7.6, "upper_mark_eV": -0.4}, "Sn 5s": {"electrons_per_atom": 1.5, "centre_eV": -7.61, "lower_mark_eV": -9.0, "upper_mark_eV": -3.5}, "Sn 5p": {"electrons_per_atom": 3.2, "centre_eV": -2.72, "lower_mark_eV": -4.8, "upper_mark_eV": -0.6}}, "states_at_the_fermi_level_per_eV_per_atom": 0.64, "mean_states_per_eV_per_atom_in_ranges_from_the_fermi_level": {"−1.5 to 0 eV": 1.54, "−0.3 to 0 eV": 0.7, "0 to 0.3 eV": 0.57, "0 to 1.5 eV": 0.44}, "shares_at_the_fermi_level_percent": {"Ni 3d": 41, "Sn 5p": 25, "Sr 4d": 16, "In 5p": 8, "Sn 5s": 2, "In 5s": 1, "the rest": 7}, "states_at_the_fermi_level_per_eV_per_atom_of_its_element": {"Sr 4d": 0.51, "Ni 3d": 0.66, "In 5s": 0.046, "In 5p": 0.51, "Sn 5s": 0.048, "Sn 5p": 0.53}}, "ground_state": {"method": "r²SCAN", "program": "our DFT code", "energy_above_hull_meV_per_atom": 36, "magnetic_order": "none"}, "notes_on_the_results": {"notes": ["Within 1.5 eV of the Fermi level the density of states, per eV and atom and averaged over about 0.1 eV, is highest (5.66) at −1.45 eV. It stays above half of that from −1.58 to −1.27 eV, which reaches beyond those 1.5 eV. Within 1.5 eV of the Fermi level it is lowest (0.34) at the upper end of that range."]}, "run_times": {"this_property": ["Our DFT code, r²SCAN single point with density of states, 2 runs (10 atoms, 256 k-points, 1,575-point k-mesh for the density of states): 40 to 47 s each on 16 vCPUs (AMD EPYC).", "Of these, the runs added for the analysis of the shells (methods run: r²SCAN) used 13 vCPU-minutes.", "Of these, the runs added for the analysis of the Fermi level (methods run: r²SCAN) used 11 vCPU-minutes.", "A calculation may also rest on runs that weren't added for it."]}}